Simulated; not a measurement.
{"formula": "Rb2PaI2Cl4", "space_group": "I4/mmm", "property": "Bader charges", "method": {"name": "r²SCAN+rVV10, with Bader's analysis of the density", "program": "our DFT code", "known_error": "In our tests on over 100 crystals, our DFT code's and VASP's mean charges of an element differed by 0.01 e in the median, and by about 0.3 e at most, in perchlorates, where our DFT code's match a calculation with all the electrons."}, "notes": ["A Bader charge is not an oxidation state: in a salt it's usually smaller, and in an alloy it also counts how the atoms share the space.", "Our own script averages the atoms' charges, and gives any maximum of the density on a bond between two like atoms of a non-metal or metalloid to those atoms.", "The values leave out spin–orbit coupling.", "The remaining notes are on the crystal's structure and ground state.", "Few compounds of Pa have been made, so a missing competing phase is likelier than usual.", "A partly filled 5f shell has several states in r²SCAN, and a calculation can end in one that is up to 0.1 eV per atom above the lowest, with another gap and another ranking of the magnetic orders.", "r²SCAN puts the filled 5f levels of protactinium too high and the empty ones too low, so the real gap may be much wider than r²SCAN's, as it was by 1.5 to 2 eV in our tests of three dioxides.", "With spin–orbit coupling a gap in r²SCAN+rVV10 is usually too narrow, so it needn't be nearer the real one than the gap without.", "r²SCAN+rVV10 can choose the wrong magnetic order, or give one to a crystal that really has none."], "caution": "The crystal's structure or ground state is in some doubt; see the notes after the results.", "structure": {"cell": {"a": 7.578, "c": 11.341}, "sites": [["Rb", "4d", 0, 0.5, 0.25], ["Pa", "2a", 0, 0, 0], ["I", "4e", 0, 0, 0.269], ["Cl", "8h", 0.2444, 0.2444, 0]], "relaxed_in": "r²SCAN+rVV10", "starting_structure": "a calculated one from the Alexandria database"}, "values": {"mean_charges_e": {"Rb": 0.88, "Pa": 2.34, "I": -0.63, "Cl": -0.71}, "mean_basin_volumes_Å3": {"Rb": 31.3, "Pa": 20.0, "I": 49.9, "Cl": 35.5}}, "ground_state": {"method": "r²SCAN+rVV10", "program": "our DFT code", "energy_above_hull_meV_per_atom": 24, "magnetic_order": "antiferromagnetic", "kind_of_order_is_decided_in_this_method": false}, "notes_on_the_results": {"notes": ["The remaining notes are on the crystal's structure and ground state.", "The ground state's moments on protactinium are the spins alone, without the orbital moments that spin–orbit coupling brings. The real moments on protactinium, and their order, may be quite different, or they may vanish.", "The magnetic order is undecided, since the lowest states are too close to rank with confidence. The spins lie 7.6 Å or more apart and hardly couple, so they would be paramagnetic at all but the lowest temperatures.", "The gap depends on the order: in r²SCAN+rVV10 and on the same k-points, another state, with a net moment of 1.0 μB per formula unit, has a gap that is 0.06 eV narrower."]}, "run_times": {"this_property": ["Our DFT code, r²SCAN+rVV10 single point with Bader charges (18 atoms, 64 k-points, spin-polarised): 31 s on 16 vCPUs (Intel Xeon)."]}}